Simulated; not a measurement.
{"formula": "TiW3N4", "space_group": "Pm-3m", "property": "relaxed structure and formation energy", "method": {"name": "r²SCAN", "program": "our DFT code", "known_error": "On compounds other than oxides and halides in our tests, it missed measured formation enthalpies by 0.06 eV per atom and volumes by 1.6% on average. Its competing phases and elements may have used one too. Put on one zero, their energies agreed within 0.13 meV per atom in nine of ten, but about one magnetic run in fifty ended in another state."}, "notes": ["A learned potential took the relaxation's first steps, and DFT finished it. No distortion of lower symmetry was looked for, except any that an order of spins or orbitals brings, so the crystal may be unstable against one.", "The values with spin–orbit coupling rest on a further run, with no atom moved. All the others leave it out. In our tests on six compounds, our DFT code and VASP differed by 0.01 eV per atom on average in the coupling's effect on the formation energy.", "The hull is built from a list of measured and predicted phases of these elements, in the same method. Most of those were relaxed by a learned potential and then loosely by DFT, which in a few left the potential's cell as it was.", "In our tests the cohesive energies of 22 transition metals missed by 0.4 eV per atom on average, and a compound carries its elements' errors in proportion.", "The states at the Fermi level are averaged over about 0.1 eV.", "A label such as N1 counts that element's sites, in the structure's order.", "The formation energy is relative to ω-Ti (lower in r²SCAN than its usual form), bcc W and N₂ molecules.", "Our list of phases has no other structure of this formula, so none was compared."], "caution": "Some of these results are doubtful; see the notes after them.", "structure": {"cell": {"a": 4.305}, "sites": [["Ti", "1a", 0, 0, 0], ["W", "3c", 0, 0.5, 0.5], ["N", "1b", 0.5, 0.5, 0.5], ["N", "3d", 0.5, 0, 0]], "relaxed_in": "r²SCAN", "before_relaxation": {"source": "an ordered model of a disordered alloy, made by putting other elements into a structure from the Materials Project or the Crystallography Open Database and relaxing it with the learned potential PET-OMat", "space_group": "Pm-3m", "cell": {"a": 4.343}, "sites": [["Ti", "1a", 0, 0, 0], ["W", "3c", 0, 0.5, 0.5], ["N", "1b", 0.5, 0.5, 0.5], ["N", "3d", 0.5, 0, 0]]}}, "values": {"formation_energy_eV_per_atom": -0.313, "energy_above_hull_meV_per_atom": 534, "cohesive_energy_eV_per_atom": 6.28, "band_gap_eV": 0.0, "states_at_fermi_level_per_eV_per_atom": 0.58, "unenhanced_sommerfeld_coefficient_mJ_per_K2_per_mol_of_atoms": 1.36, "density_g_per_cm3": 13.64, "volume_Å3_per_atom": 9.97, "magnetic_order": "none", "formation_energy_with_spin_orbit_eV_per_atom": -0.29, "band_gap_with_spin_orbit_eV": 0.0, "states_at_fermi_level_with_spin_orbit_per_eV_per_atom": 0.56, "dimensions_of_bonding": 3, "is_polar": false, "nearest_neighbours_Å": {"Ti–N": 2.15, "W–N": 2.15}, "neighbours": {"Ti": "6 N at 2.15 Å and 12 W at 3.04 Å [TiN₆ octahedron]", "W": "6 N at 2.15 Å, 4 Ti at 3.04 Å and 8 W at 3.04 Å [WN₆ octahedron]", "N1": "6 W at 2.15 Å", "N2": "2 Ti at 2.15 Å and 4 W at 2.15 Å"}, "lowest_mixture_of_other_formulas": [{"formula": "WN", "space_group": "Pm-3m", "share_of_atoms": 0.75, "formation_energy_eV_per_atom": -0.481, "structure_is_from": "OQMD"}, {"formula": "TiN", "space_group": "Fm-3m", "share_of_atoms": 0.25, "formation_energy_eV_per_atom": -1.943, "structure_is_from": "the Materials Project"}], "energy_above_that_mixture_meV_per_atom": 534}, "notes_on_the_results": {"notes": ["In a separate calculation of its elastic constants at 0 K, a strain lowered the structure's energy, so it came out mechanically unstable. These values are for it undistorted.", "No lower state came from starting with parallel or opposed spins."]}, "run_times": {"relaxation_and_ground_state": ["The learned potential PET-MAD, first guess at the structure, which DFT may not use (8 atoms): 10 s on 4 vCPUs (AMD EPYC).", "Our DFT code, r²SCAN single point, 11 runs: from 3 s (8 atoms, 432 k-points, light settings) to 18 s (16 atoms, 216 k-points, spin-polarised, light settings) on 4 vCPUs (AMD EPYC), summing to 96 s.", "Our DFT code, r²SCAN relaxation (8 atoms, 500 k-points, 5 steps): 9 s on 4 vCPUs (AMD EPYC).", "Our DFT code, r²SCAN single point with band energies (8 atoms, 9×9×9 k-mesh, bands at 118 k-points): 9 s on 4 vCPUs (AMD EPYC).", "Our DFT code, r²SCAN single point with density of states (8 atoms, 256 k-points, 2,048-point k-mesh for the density of states): 7 s on 4 vCPUs (AMD EPYC).", "Our DFT code, r²SCAN+SOC single point with density of states (8 atoms, 256 k-points, 2,048-point k-mesh for the density of states): 9 s on 16 vCPUs (AMD EPYC).", "Together these used 11 vCPU-minutes."]}}